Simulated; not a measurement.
{"formula": "Hf2Al3C4", "space_group": "P6_3/mmc", "property": "orbital make-up of the electronic states", "method": {"name": "r²SCAN, with Löwdin's projections of the states", "program": "our DFT code", "known_error": "In our tests on 61 crystals, our DFT code and VASP agreed within 0.05 eV on a centre and 1 point on a share nine times in ten, but another choice of orbitals often changes a share by 10 to 60% of itself, and typically moves a centre by 0.1 eV, or by 0.3 for an early metal's d and 0.7 for a metal's p."}, "notes": ["Our DFT code projects the states on free atoms' orbitals, made orthogonal by Löwdin's method, and our own script averages over energy, so counts and shares are approximate.", "A shell's centre is the mean energy of the middle 80% of its filled states, over all its element's atoms, and its marks are the means around their 10% and 90% points. Its count includes its share of the bonds, so a formally empty shell has one too.", "Energies are from the Fermi level, and states are counted down to −17 eV. A shell may have gaps between its marks, so its centre is a mean and needn't be a level. Weight in a distant band can pull a mark far out, and the centre too.", "Densities of states are of both spins, and are converged to about 5%, except beside narrow peaks and in dips. Those at the Fermi level are averaged over about 0.1 eV, so beside a steep edge they take in its tail.", "The rest of the states lies in shells that aren't named, such as most elements' outer s, or in no orbital, as between the atoms. Most metals' empty p shells aren't projected on, so their neighbours' counts and shares take in part of that weight.", "These states are calculated without spin–orbit coupling, which would split Hf 5d."], "values": {"filled_shells": {"Hf 5d": {"electrons_per_atom": 2.8, "centre_eV": null, "lower_mark_eV": null, "upper_mark_eV": -1.4}, "Al 3p": {"electrons_per_atom": 1.5, "centre_eV": null, "lower_mark_eV": null, "upper_mark_eV": -3.1}, "C 2p": {"electrons_per_atom": 3.7, "centre_eV": -4.07, "lower_mark_eV": -6.9, "upper_mark_eV": -2.2}}, "states_at_the_fermi_level_per_eV_per_atom": 0.093, "mean_states_per_eV_per_atom_in_ranges_from_the_fermi_level": {"−1.5 to 0 eV": 0.088, "−0.3 to 0 eV": 0.09, "0 to 0.3 eV": 0.1, "0 to 1.5 eV": 0.13}, "shares_at_the_fermi_level_percent": {"Hf 5d": 65, "C 2p": 25, "Al 3p": 3, "the rest": 6}, "states_at_the_fermi_level_per_eV_per_atom_of_its_element": {"Hf 5d": 0.27, "Al 3p": 0.009, "C 2p": 0.053}}, "structure": {"cell": {"a": 3.324, "c": 22.055}, "sites": [["Hf", "4f", "1/3", "2/3", 0.5578], ["Al", "2c", "1/3", "2/3", 0.25], ["Al", "4e", 0, 0, 0.1588], ["C", "2a", 0, 0, 0], ["C", "2b", 0, 0, 0.25], ["C", "4f", "1/3", "2/3", 0.1273]], "relaxed_in": "r²SCAN", "starting_structure": "a calculated one from the Materials Project"}, "ground_state": {"method": "r²SCAN", "program": "our DFT code", "energy_above_hull_meV_per_atom": 0, "magnetic_order": "none"}, "notes_on_the_results": {"notes": ["Part of Hf 5d lies far down, among the s bands, which pull its lower mark down to −10.7 eV, and can pull its centre too, which comes out at −4.44 eV, so neither is given as a value.", "Part of Al 3p lies far down, among the s bands, which pull its lower mark down to −13.4 eV, and can pull its centre too, which comes out at −7.65 eV, so neither is given as a value.", "Within 1.5 eV of the Fermi level the density of states, per eV and atom and averaged over about 0.1 eV, is highest (0.21) at the upper end of that range. Within 1.5 eV of the Fermi level it is lowest (0.072) at −0.80 eV."]}, "run_times": {"this_property": ["Our DFT code, r²SCAN single point with density of states (18 atoms, 432 k-points, 1,587-point k-mesh for the density of states): 19 s on 16 vCPUs (AMD EPYC)."]}}